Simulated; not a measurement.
{"material": "amorphous SiO₂/largely crystalline HfO₂ with an oxide layer of 50% Lu and 50% Nb, at 3.6×10¹⁴ cations/cm²", "family": "thinner and thicker dipole layers between amorphous silica and largely crystalline hafnia", "design": {"dopant": "Lu", "codopant": "Nb", "share": 50, "cations": 4}, "added_cations_1e14_per_cm2": {"Lu": 1.81, "Nb": 1.81}, "method": "Learned potentials made this structure. NEP89 quenched the two films, and PET-MAD relaxed them, and then, with every mass set to 25 u, melted the middle of the stack at 5000 K, held it at 3200 K for 4.5 ps, cooled it to 1400 K in 9 ps and then to 100 K, and relaxed it. r²SCAN at 500 eV (PAW, Γ point, dipole correction) then relaxed it for up to 12 steps, towards 0.12 eV/Å. Atoms tagged 0 stayed where the potentials put them, and those tagged 2 moved as one body. The undoped stacks' and crystalline oxides' values were calculated beforehand in the DFT code, with the same PAW files. A threshold shift is the vacuum step of a blank, which is the same stack with a layer of HfO₂, less this stack's. The blank's layer has as many cations as this one. What HSE06 adds to the blank is taken from a blank with eight. No cell was tested for whether bonds still join the silica to the hafnia.", "check_against_measurements": "At this dose the method failed its check. With La, Al and Y, mean shifts from the blank were 0.165 V off, where predicting no shift gives 0.166, though the three came out in the measured order. From the stack with no layer, which wasn't the check's zero, they were 0.05 V off. The measured values were interpolated or scaled from other doses, and the other elements and quantities are unchecked at this one. No measured shift was compared for Lu. No measured shift was compared for Nb.", "limits": "There is no silicon channel, gate metal or fixed charge, and the layer was put at the interface by hand. The potentials have no explicit long-range electrostatics. PET-MAD's energies favour large dipoles more than r²SCAN's do, so it probably exaggerates differences between layers. The slab's free faces can set its gap. The melt's height is fixed by an assumed volume for each oxide, which the added thickness mostly repeats.", "note": "This is one small glass. Its step scatters from glass to glass by 0.6 to 1.2 V, depending on the layer, so only the mean of many is a prediction. A state's shares are as the DFT code divides it among the atoms, and another division would give other shares.", "zero_of_the_shifts": "The blank only adds HfO₂ to HfO₂, which should shift nothing, yet its vacuum step lies 0.21 ± 0.05 V from that of the stack with no layer, for an unknown cause. So the zero of these shifts is unsure by about that much, and those from the blank were mostly more negative than the measured ones. This layer's mean shift is negative from the blank and positive from the stack with no layer, so the calculation doesn't show which way it moves a threshold.", "threshold_shift_of_all_cells_V": {"mean": -0.045, "standard_error": 0.076, "cells": 127, "mean_from_the_stack_with_no_layer": 0.175}, "r2SCAN": {"vacuum_step_hafnia_less_silica_eV": -1.923, "slab_gap_eV": 3.063, "highest_filled_state_shares": {"O": 0.92, "Si": 0.03, "Hf": 0.0, "Nb": 0.0, "Lu": 0.05}, "lowest_empty_state_shares": {"O": 0.31, "Si": 0.0, "Hf": 0.06, "Nb": 0.63, "Lu": 0.0}, "threshold_shift_V": 0.131, "largest_force_left_eV_per_angstrom": 0.105, "dopants": {"Lu": {"effective_coordination_number": 3.91, "oxygen_bond_angstrom": 2.113, "share_of_its_oxygens_on_Si": 0.62, "share_of_its_oxygens_on_Hf": 0.5}, "Nb": {"effective_coordination_number": 5.55, "oxygen_bond_angstrom": 1.969, "share_of_its_oxygens_on_Si": 0.0, "share_of_its_oxygens_on_Hf": 1.0}}, "Si_O_Si_bridges": 43, "oxygens_on_one_Si": 10, "O_O_bonds": 0}, "structure_from_the_learned_potentials": {"cell_angstrom": [10.5, 10.5, 28.0], "elements": "O Si O O O O O O O O O O O Si Si Si O O Si Si O O O O Si Si O Si Si O Si O Si O O O O Si O Si Si O O O Si O O O O O Si O O O O O O O Si O Si O Si O O Si Si Si Si O O O O Hf O O O Hf O O O Hf O O Hf O O Hf Hf O O Hf O O O O Hf O O O O Hf Hf O Hf O Hf Hf O Hf O O O Hf O O Hf O O Hf O O O Hf Hf O Hf O O O O Hf Hf O O Hf O O O O O Hf O O Nb Lu O Lu O O Nb O O O O O", "tags": "100110001110111100110010000011100110110001111101011010011110000111001100121121222111221122211111122121222221211212221121221121112212211221112221111111111111", "positions_angstrom": [[7.717, 8.968, 12.28], [8.002, 7.991, 6.036], [7.133, 3.147, 7.406], [7.868, 6.523, 9.471], [2.737, 5.573, 11.061], [8.863, 3.274, 5.499], [6.727, 7.056, 5.649], [1.797, 2.548, 8.485], [9.633, 7.193, 12.011], [7.271, 3.647, 15.077], [5.601, 5.374, 13.902], [3.029, 1.208, 6.572], [10.313, 9.836, 12.051], [6.854, 10.229, 12.951], [10.268, 3.198, 11.742], [1.629, 9.828, 15.427], [7.755, 9.486, 5.374], [6.931, 1.698, 5.15], [6.89, 4.337, 13.655], [3.944, 9.684, 12.173], [6.109, 5.636, 7.782], [7.339, 0.576, 7.51], [0.092, 3.39, 10.181], [2.779, 5.827, 8.387], [5.842, 5.8, 6.195], [6.678, 1.872, 8.277], [9.803, 2.257, 7.954], [6.895, 0.259, 5.951], [4.493, 8.904, 9.43], [0.887, 8.35, 15.503], [9.515, 5.87, 12.941], [10.271, 7.116, 8.167], [10.006, 3.238, 6.636], [3.209, 9.589, 15.669], [5.227, 10.069, 13.164], [5.298, 10.439, 5.954], [5.073, 5.915, 10.126], [7.223, 2.359, 11.423], [10.113, 4.796, 7.082], [2.876, 5.554, 6.787], [8.895, 7.682, 8.825], [6.981, 2.336, 9.807], [8.728, 2.74, 11.831], [4.638, 9.872, 10.696], [9.197, 8.713, 11.62], [0.644, 0.806, 10.072], [8.03, 8.326, 7.62], [6.374, 3.38, 12.4], [1.516, 6.285, 6.202], [7.662, 0.134, 14.281], [0.953, 0.481, 11.697], [4.183, 9.732, 8.119], [6.956, 0.851, 11.807], [0.881, 2.665, 5.987], [4.234, 6.1, 6.064], [9.177, 8.746, 9.99], [0.845, 0.24, 14.381], [3.313, 7.853, 9.744], [3.39, 6.231, 9.792], [3.01, 3.944, 6.594], [10.464, 6.344, 6.743], [6.355, 4.455, 5.379], [4.367, 0.51, 7.157], [10.457, 4.628, 12.447], [2.5, 0.026, 12.038], [6.272, 6.518, 9.134], [2.219, 2.569, 6.906], [7.271, 3.165, 5.794], [0.411, 2.165, 9.188], [5.844, 8.078, 9.083], [9.401, 7.14, 5.737], [5.075, 1.674, 8.06], [7.396, 9.977, 19.06], [9.138, 10.129, 22.422], [5.829, 9.742, 17.14], [0.091, 9.866, 19.092], [5.637, 8.666, 21.029], [9.357, 5.774, 18.659], [2.138, 0.888, 20.842], [2.138, 3.414, 21.031], [7.388, 0.923, 22.798], [4.454, 5.419, 15.574], [2.291, 2.158, 17.551], [5.61, 2.083, 17.183], [7.387, 7.547, 21.319], [3.886, 6.173, 22.79], [7.126, 7.42, 19.221], [0.408, 3.276, 17.395], [2.138, 10.131, 22.424], [3.889, 8.981, 22.85], [9.136, 0.883, 20.839], [5.669, 0.714, 18.703], [9.2, 1.921, 16.912], [8.803, 7.329, 17.366], [4.196, 2.141, 19.268], [7.43, 4.873, 18.803], [7.412, 3.444, 17.18], [3.888, 0.923, 22.794], [2.138, 8.664, 21.032], [8.858, 9.765, 17.011], [5.638, 6.14, 20.837], [2.132, 6.322, 18.643], [3.887, 2.298, 21.323], [9.137, 3.409, 21.034], [5.638, 4.882, 22.419], [7.384, 3.733, 22.849], [3.886, 7.549, 21.321], [1.254, 6.12, 15.292], [7.386, 8.981, 22.846], [3.999, 8.612, 17.25], [3.653, 4.752, 18.575], [0.389, 3.73, 22.849], [9.194, 4.405, 17.156], [5.638, 10.132, 22.422], [9.139, 8.66, 21.031], [0.385, 6.171, 22.799], [9.096, 0.721, 18.698], [4.029, 7.293, 19.159], [9.141, 6.133, 20.838], [1.873, 0.338, 18.728], [2.132, 6.137, 20.84], [3.888, 3.732, 22.849], [3.214, 6.652, 16.671], [0.116, 8.48, 17.488], [0.387, 7.544, 21.324], [2.098, 8.535, 18.093], [5.645, 5.943, 18.722], [3.848, 10.221, 18.6], [0.388, 8.98, 22.85], [7.387, 6.174, 22.79], [7.46, 2.076, 19.008], [2.137, 4.881, 22.422], [7.386, 2.296, 21.324], [0.27, 7.258, 19.298], [0.652, 4.658, 18.854], [0.388, 2.295, 21.323], [5.637, 3.415, 21.028], [0.654, 6.468, 17.173], [3.753, 3.632, 15.757], [0.299, 1.902, 19.115], [5.64, 0.889, 20.842], [9.138, 4.88, 22.423], [0.385, 0.921, 22.794], [0.952, 10.473, 16.837], [3.964, 3.117, 17.579], [4.065, 6.217, 12.488], [7.991, 5.341, 13.019], [9.408, 0.507, 15.257], [1.167, 4.228, 15.89], [5.661, 4.621, 17.112], [7.299, 8.579, 17.707], [2.971, 5.846, 14.219], [3.642, 8.17, 12.564], [10.05, 6.24, 14.392], [0.64, 1.964, 12.359], [5.781, 7.272, 17.071]]}, "structure_after_r2SCAN": {"cell_angstrom": [10.5, 10.5, 28.0], "elements": "O Si O O O O O O O O O O O Si Si Si O O Si Si O O O O Si Si O Si Si O Si O Si O O O O Si O Si Si O O O Si O O O O O Si O O O O O O O Si O Si O Si O O Si Si Si Si O O O O Hf O O O Hf O O O Hf O O Hf O O Hf Hf O O Hf O O O O Hf O O O O Hf Hf O Hf O Hf Hf O Hf O O O Hf O O Hf O O Hf O O O Hf Hf O Hf O O O O Hf Hf O O Hf O O O O O Hf O O Nb Lu O Lu O O Nb O O O O O", "tags": "100110001110111100110010000011100110110001111101011010011110000111001100121121222111221122211111122121222221211212221121221121112212211221112221111111111111", "positions_angstrom": [[7.673, 8.987, 12.294], [8.002, 7.991, 6.036], [7.133, 3.147, 7.406], [7.867, 6.518, 9.47], [2.704, 5.564, 11.049], [8.863, 3.274, 5.499], [6.727, 7.056, 5.649], [1.797, 2.548, 8.485], [9.524, 7.17, 12.069], [7.101, 3.62, 15.183], [5.453, 5.305, 13.998], [3.029, 1.208, 6.572], [10.276, 9.815, 12.056], [6.779, 10.226, 12.953], [10.21, 3.178, 11.751], [1.439, 9.77, 15.556], [7.755, 9.486, 5.374], [6.931, 1.698, 5.15], [6.767, 4.303, 13.738], [3.874, 9.674, 12.186], [6.109, 5.636, 7.782], [7.339, 0.576, 7.51], [0.065, 3.377, 10.199], [2.779, 5.827, 8.387], [5.842, 5.8, 6.195], [6.678, 1.872, 8.277], [9.803, 2.257, 7.954], [6.895, 0.259, 5.951], [4.482, 8.901, 9.433], [0.69, 8.297, 15.649], [9.407, 5.843, 12.995], [10.271, 7.116, 8.167], [10.006, 3.238, 6.636], [3.012, 9.509, 15.816], [5.158, 10.06, 13.171], [5.298, 10.439, 5.954], [5.068, 5.893, 10.117], [7.165, 2.357, 11.439], [10.113, 4.796, 7.082], [2.876, 5.554, 6.787], [8.895, 7.682, 8.825], [6.953, 2.343, 9.817], [8.676, 2.708, 11.845], [4.561, 9.866, 10.711], [9.149, 8.698, 11.639], [0.623, 0.81, 10.075], [8.03, 8.326, 7.62], [6.318, 3.353, 12.456], [1.516, 6.285, 6.202], [7.539, 0.121, 14.315], [0.897, 0.472, 11.694], [4.183, 9.732, 8.119], [6.88, 0.85, 11.817], [0.881, 2.665, 5.987], [4.234, 6.1, 6.064], [9.154, 8.731, 10.011], [0.678, 0.188, 14.507], [3.317, 7.834, 9.746], [3.404, 6.212, 9.792], [3.01, 3.944, 6.594], [10.464, 6.344, 6.743], [6.355, 4.455, 5.379], [4.367, 0.51, 7.157], [10.346, 4.61, 12.477], [2.434, 0.019, 12.075], [6.269, 6.515, 9.137], [2.219, 2.569, 6.906], [7.271, 3.165, 5.794], [0.406, 2.171, 9.187], [5.845, 8.081, 9.122], [9.401, 7.14, 5.737], [5.075, 1.674, 8.06], [7.186, 9.914, 19.214], [8.912, 10.071, 22.56], [5.606, 9.685, 17.308], [-0.127, 9.814, 19.219], [5.411, 8.608, 21.167], [9.15, 5.709, 18.799], [1.912, 0.83, 20.98], [1.912, 3.356, 21.168], [7.162, 0.865, 22.936], [4.292, 5.378, 15.673], [2.077, 2.112, 17.679], [5.39, 2.028, 17.312], [7.161, 7.489, 21.456], [3.66, 6.115, 22.928], [6.878, 7.372, 19.365], [0.197, 3.221, 17.518], [1.912, 10.073, 22.561], [3.663, 8.923, 22.988], [8.91, 0.825, 20.977], [5.438, 0.664, 18.842], [8.998, 1.865, 17.042], [8.587, 7.271, 17.537], [3.975, 2.089, 19.395], [7.212, 4.821, 18.924], [7.201, 3.402, 17.301], [3.662, 0.865, 22.931], [1.912, 8.606, 21.169], [8.631, 9.711, 17.135], [5.412, 6.082, 20.975], [1.912, 6.251, 18.781], [3.661, 2.24, 21.461], [8.911, 3.351, 21.172], [5.412, 4.824, 22.557], [7.158, 3.675, 22.986], [3.66, 7.491, 21.458], [1.103, 6.063, 15.434], [7.16, 8.923, 22.983], [3.778, 8.539, 17.402], [3.448, 4.689, 18.723], [0.163, 3.672, 22.986], [8.986, 4.346, 17.302], [5.412, 10.074, 22.56], [8.913, 8.602, 21.168], [0.159, 6.113, 22.936], [8.878, 0.665, 18.832], [3.813, 7.23, 19.296], [8.915, 6.075, 20.976], [1.653, 0.293, 18.862], [1.906, 6.079, 20.978], [3.662, 3.674, 22.986], [3.013, 6.563, 16.802], [-0.09, 8.418, 17.619], [0.161, 7.486, 21.462], [1.886, 8.455, 18.241], [5.42, 5.88, 18.858], [3.618, 10.162, 18.739], [0.162, 8.922, 22.988], [7.161, 6.116, 22.928], [7.236, 2.015, 19.136], [1.911, 4.823, 22.56], [7.16, 2.238, 21.462], [0.049, 7.195, 19.436], [0.452, 4.596, 18.979], [0.162, 2.237, 21.46], [5.411, 3.357, 21.166], [0.444, 6.407, 17.304], [3.546, 3.609, 15.875], [0.075, 1.852, 19.252], [5.414, 0.831, 20.979], [8.912, 4.822, 22.56], [0.159, 0.863, 22.932], [0.761, 10.408, 16.972], [3.752, 3.072, 17.685], [3.917, 6.184, 12.571], [7.884, 5.314, 13.14], [9.238, 0.454, 15.38], [0.961, 4.17, 16.014], [5.445, 4.562, 17.238], [7.085, 8.527, 17.859], [2.822, 5.852, 14.329], [3.569, 8.164, 12.595], [9.958, 6.212, 14.443], [0.584, 1.946, 12.377], [5.578, 7.206, 17.199]]}, "run_times": ["melt and quench of 2 cells with the learned potential PET-MAD, 64 runs (156 atoms): 2,317 to 8,830 s each on 4 vCPUs (AMD EPYC, Intel Xeon).", "r²SCAN relaxation, 128 runs (156 atoms): 82 to 700 s each on 16 vCPUs (AMD EPYC, Intel Xeon).", "HSE06 single point, 4 runs (156 atoms): 394 to 645 s each on 16 vCPUs (AMD EPYC, Intel Xeon)."]}